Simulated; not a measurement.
{"formula": "Ca3BiN", "space_group": "Pm-3m", "property": "surface energy and band edges", "of": {"face": "(2 1 0)", "termination": "half a plane of CaBi, with Ca2N at 1.09 Å beneath it as cut"}, "method": {"name": "r²SCAN on a slab, with HSE06 for the band edges that are marked so", "program": "dft", "known_error": "In our tests on ten faces, ionisation energies were on average 0.4 eV off in HSE06 and 0.8 in r²SCAN, and up to 1.1 and 1.7 too low (MgO), and seven faces' affinities 0.3 and 0.4 eV off on average, and up to 0.9 and 1.2; the surface energy is untested."}, "notes": ["The band edges are the crystal's own, and leave out the face's states in the gap.", "The cut leaves half of one plane on each side, and a face that ends in a whole plane can have very different values.", "The cut breaks 18.7 Ca–Bi (3.45 Å) and 5.6 Ca–N (2.44 Å) bonds per nm², for the two new faces together.", "The slab is bare and stoichiometric. A learned potential (PET-OMat) chose its cut and starting positions, from which r²SCAN relaxed it, with its middle held. A reconstruction may have been missed.", "The remaining notes are on the crystal's structure and ground state.", "The ground state's two gaps alone don't show whether spin–orbit coupling has inverted the bands.", "Without spin–orbit coupling, the gap in r²SCAN of a compound of Pb, Bi or Po can be far wider than the real one, as it is in PbTe and Bi₂Te₃.", "With spin–orbit coupling a gap in r²SCAN is usually too narrow, unless the bands are inverted, so it needn't be nearer the real one than the gap without."], "caution": "Some of these results are doubtful; see the notes after them.", "structure": {"cell": {"a": 4.885}, "sites": [["Ca", "3c", 0, 0.5, 0.5], ["Bi", "1a", 0, 0, 0], ["N", "1b", 0.5, 0.5, 0.5]], "relaxed_in": "r²SCAN", "starting_structure": "a measured one from the Crystallography Open Database", "slab": {"atoms": 90, "thickness_A": 19.7, "surface_cell": {"a": 9.77, "b": 10.92, "gamma": 90.0}}}, "values": {"surface_energy_J_per_m2": 1.06, "ionisation_energy_eV": 3.09, "electron_affinity_eV": 2.36, "ionisation_energy_hse06_eV": 3.26, "electron_affinity_hse06_eV": 2.22, "gap_at_face_eV": 0.58, "empty_surface_states_below_conduction_bottom_eV": 0.15, "tensile_surface_stress_averaged_over_directions_N_per_m": 0.1, "outer_atoms_move_out_from_slab_middle_A": {"Ca": -0.25, "Bi": -0.1}}, "ground_state": {"method": "r²SCAN", "program": "dft", "energy_above_hull_meV_per_atom": 0, "magnetic_order": "none"}, "notes_on_the_results": {"notes": ["The values leave out spin–orbit coupling, which takes the crystal's gap from 0.73 to 0.39 eV, and can move both band edges. If it inverts the bands, the real face may have states that cross the gap.", "Another cut of this face gives 1.14 J/m², as the mean of its two sides."]}, "run_times": {"this_property": ["The learned potential PET-OMat, first guess at the structure, which DFT may not use (5 atoms): 9 s on 4 vCPUs (AMD EPYC).", "The learned potential PET-OMat, screening and relaxations of candidate slabs, 3 runs (at most 128 atoms): from 37 s (1 face) to 77 s (7 faces) on 16 vCPUs, summing to 2.6 min.", "r²SCAN single point, 11 runs: from 6 s (5 atoms, 300 k-points) to 57 s (30 atoms, 10 k-points, cell with vacuum) on 4 vCPUs, summing to 4.9 min.", "r²SCAN single point, 12 runs (cell with vacuum): from 25 s (25 atoms, 30 k-points) to 2.4 min (45 atoms, 60 k-points) on 16 vCPUs (AMD EPYC), summing to 13 min.", "r²SCAN relaxation in a fixed cell, 9 runs (cell with vacuum): from 35 s (25 atoms, 20 k-points, 5 steps) to 2.9 min (45 atoms, 32 k-points, 6 steps) on 16 vCPUs, summing to 12 min.", "r²SCAN single point with band energies, 3 runs (cell with vacuum): from 1.8 min (50 atoms, 18 k-points, bands at 18 k-points) to 3.2 min (90 atoms, 9 k-points, bands at 12 k-points) on 16 vCPUs, summing to 7.6 min.", "r²SCAN single point with band energies, 2 runs (5 atoms, bands at 1 k-point): 6 s (128 k-points) and 6 s (256 k-points) on 4 vCPUs (AMD EPYC).", "HSE06 single point (5 atoms, 128 k-points): 7 s on 16 vCPUs (AMD EPYC).", "HSE06 single point, 3 runs (cell with vacuum): from 8.5 min (25 atoms, 12 k-points) to 19 min (30 atoms, 10 k-points) on 16 vCPUs (AMD EPYC), summing to 40 min.", "HSE06 single point (60 atoms, 4 k-points, cell with vacuum): 32 min on 32 vCPUs (AMD EPYC).", "Together these used 37 vCPU-hours.", "These runs were for 5 cuts of its faces together."]}}